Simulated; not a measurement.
{"formula": "TiMoZn4", "space_group": "F-43m", "property": "orbital make-up of the electronic states", "method": {"name": "r²SCAN, with Löwdin's projections of the states", "program": "our DFT code", "known_error": "In our tests on 61 crystals, our DFT code and VASP agreed within 0.05 eV on a centre and 1 point on a share nine times in ten, but another choice of orbitals often changes a share by 10 to 60% of itself, and typically moves a centre by 0.1 eV, or by 0.3 for an early metal's d and 0.7 for a metal's p."}, "notes": ["Our DFT code projects the states on free atoms' orbitals, made orthogonal by Löwdin's method, and our own script averages over energy, so counts and shares are approximate.", "A shell's centre is the mean energy of the middle 80% of its filled states, over all its element's atoms, and its marks are the means around their 10% and 90% points. Its count includes its share of the bonds, so a formally empty shell has one too.", "In our tests against measurement (in arXiv:1505.05245 and arXiv:2007.11150), r²SCAN put the d states of Zn and Cd 1.6 to 3.2 eV too high.", "Energies are from the Fermi level, and states are counted down to −17 eV. A shell may have gaps between its marks, so its centre is a mean and needn't be a level. Weight in a distant band can pull a mark far out, and the centre too.", "Densities of states are of both spins, and are converged to about 5%, except beside narrow peaks and in dips. Those at the Fermi level are averaged over about 0.1 eV, so beside a steep edge they take in its tail.", "The rest of the states lies in shells that aren't named, such as most elements' outer s, or in no orbital, as between the atoms. Most metals' empty p shells aren't projected on, so their neighbours' counts and shares take in part of that weight."], "values": {"filled_shells": {"Ti 3d": {"electrons_per_atom": 3.2, "centre_eV": -1.05, "lower_mark_eV": -4.3, "upper_mark_eV": -0.3}, "Mo 4d": {"electrons_per_atom": 5.9, "centre_eV": -1.34, "lower_mark_eV": -4.4, "upper_mark_eV": -0.3}, "Zn 3d": {"electrons_per_atom": 9.9, "centre_eV": -7.43, "lower_mark_eV": -8.2, "upper_mark_eV": -6.8}}, "states_at_the_fermi_level_per_eV_per_atom": 0.42, "mean_states_per_eV_per_atom_in_ranges_from_the_fermi_level": {"−1.5 to 0 eV": 0.87, "−0.3 to 0 eV": 0.51, "0 to 0.3 eV": 0.42, "0 to 1.5 eV": 0.34}, "shares_at_the_fermi_level_percent": {"Mo 4d": 50, "Ti 3d": 19, "Zn 3d": 2, "the rest": 29}, "states_at_the_fermi_level_per_eV_per_atom_of_its_element": {"Ti 3d": 0.48, "Mo 4d": 1.26, "Zn 3d": 0.014}}, "structure": {"cell": {"a": 6.958}, "sites": [["Ti", "4a", 0, 0, 0], ["Mo", "4c", 0.25, 0.25, 0.25], ["Zn", "16e", 0.6247, 0.6247, 0.6247]], "relaxed_in": "r²SCAN", "starting_structure": "a calculated one from the Alexandria database"}, "ground_state": {"method": "r²SCAN", "program": "our DFT code", "energy_above_hull_meV_per_atom": 30, "magnetic_order": "none"}, "notes_on_the_results": {"notes": ["Within 1.5 eV of the Fermi level the density of states, per eV and atom and averaged over about 0.1 eV, is highest (1.66) at −0.45 eV. It stays above half of that from −0.72 to −0.28 eV. Within 1.5 eV of the Fermi level it is lowest (0.12) at +1.05 eV."]}, "run_times": {"this_property": ["Our DFT code, r²SCAN single point with density of states (6 atoms, 9×9×9 k-mesh, 16×16×16 k-mesh for the density of states): 15 s on 4 vCPUs (AMD EPYC)."]}}